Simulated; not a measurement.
{"formula": "C18H24CdN10O6", "space_group": "P-1", "property": "effective masses", "method": {"name": "r²SCAN+rVV10 without spin–orbit coupling or phonons, as the bare bands' conductivity masses, averaged over each edge's carriers at 300 K", "program": "The DFT code and BoltzTraP2 26.3.1"}, "notes": ["A carrier's mass is the harmonic mean over directions.", "The distance to the next band is the least at one k-point, among the states within 0.1 eV of the edge.", "A density-of-states mass gives the effective density of states at 300 K, and can lie under the conductivity mass where a band isn't parabolic.", "Values are capped at 50 mₑ. A heavier mass is only rough, and the interpolation's noise can make it far too light.", "Coordinates of k are in the reciprocal axes of the conventional cell.", "The remaining notes are on the crystal's structure and ground state.", "The gap in r²SCAN+rVV10 is typically 20 to 30% too narrow, by our tests."], "caution": "Some of these results are doubtful; see the notes after them.", "structure": {"cell": {"a": 7.769, "b": 9.169, "c": 9.436, "alpha": 61.1, "beta": 74.18, "gamma": 67.22}, "sites": [["Cd", "1a", 0, 0, 0], ["C", "2i", 0.0084, 0.277, 0.2991], ["C", "2i", 0.0251, 0.197, 0.5917], ["C", "2i", 0.0446, 0.5806, 0.1422], ["C", "2i", 0.199, 0.2417, 0.5639], ["C", "2i", 0.2229, 0.8268, 0.46], ["C", "2i", 0.2296, 0.8789, 0.2975], ["C", "2i", 0.2374, 0.4418, 0.835], ["C", "2i", 0.2407, 0.2718, 0.9231], ["C", "2i", 0.2467, 0.5333, 0.1554], ["O", "2i", 0.3152, 0.7995, 0.7783], ["O", "2i", 0.3312, 0.9106, 0.931], ["O", "2i", 0.4539, 0.1004, 0.2687], ["N", "2i", 0.0563, 0.5347, 0.7938], ["N", "2i", 0.0607, 0.779, 0.5293], ["N", "2i", 0.0652, 0.2588, 0.9369], ["N", "2i", 0.0748, 0.8651, 0.2662], ["N", "2i", 0.3984, 0.8693, 0.8119], ["H", "2i", 0.0428, 0.7828, 0.7499], ["H", "2i", 0.1608, 0.2319, 0.2857], ["H", "2i", 0.1749, 0.3829, 0.495], ["H", "2i", 0.2661, 0.599, 0.2178], ["H", "2i", 0.2436, 0.2028, 0.68], ["H", "2i", 0.3128, 0.1776, 0.4956], ["H", "2i", 0.3201, 0.5793, 0.0333], ["H", "2i", 0.3102, 0.3932, 0.2194], ["H", "2i", 0.3119, 0.8228, 0.5326], ["H", "2i", 0.3339, 0.9271, 0.2022], ["H", "2i", 0.3424, 0.5065, 0.7988], ["H", "2i", 0.3574, 0.1597, 0.9762]], "relaxed_in": "r²SCAN+rVV10", "starting_structure": "a measured one from the Crystallography Open Database"}, "values": {"electron_mass_mₑ": 48, "electron_masses_by_direction_mₑ": {"at 9° from [11−1]": 25, "at 13° from [1−11]": "over 50", "at 16° from [011]": "over 50"}, "electron_density_of_states_mass_mₑ": 17, "effective_density_of_conduction_states_at_300_K_per_cm3": 1.8e+21, "conduction_bottom_at": "near k = (−0.37, 0.18, 0.35)", "distance_to_the_next_conduction_band_eV": 0.01, "hole_mass_mₑ": 6.4, "hole_masses_by_direction_mₑ": {"at 8° from [1−1−1]": 4.0, "at 14° from [01−1]": 7.7, "at 13° from a": 11}, "hole_density_of_states_mass_mₑ": 5.1, "effective_density_of_valence_states_at_300_K_per_cm3": 2.9e+20, "valence_top_at": "Γ", "distance_to_the_next_valence_band_eV": 0.06}, "ground_state": {"method": "r²SCAN+rVV10", "program": "dft", "energy_above_hull_meV_per_atom": 298, "magnetic_order": "none"}, "notes_on_the_results": {"notes": ["Electrons, whose edge lies at a point near k = (−0.37, 0.18, 0.35): 25.2 mₑ at 9° from [11−1], 70 at 13° from [1−11] and 110 at 16° from [011], with a harmonic mean of 47.5. Their density-of-states mass, with all bands and valleys, is 17.1 mₑ. At the edge's own wavevector, the next band lies 0.08 eV higher. Among the states within 0.1 eV of the edge, that vertical distance falls to about 0.01 eV.", "The remaining notes are on the crystal's structure and ground state.", "Its volume ends 5% smaller than in the measured structure from which it began. The calculation leaves out thermal and zero-point expansion."], "on_the_method": {"known_error": "We have no test on bands as narrow as its electrons' and holes', whose masses depend strongly on the functional, and whose real carriers often hop as small polarons."}}, "run_times": {"this_property": ["r²SCAN+rVV10 single point with band energies, 5 runs (59 atoms, 3×3×3 k-mesh): from 11 s (bands at 1 k-point) to 61 s (bands at 320 k-points) on 16 vCPUs (AMD EPYC), summing to 3.4 min.", "BoltzTraP2, band interpolation and Boltzmann transport (59 atoms, 8 bands, 325 irreducible k-points): 5 s on 4 vCPUs (AMD EPYC).", "Together these used 54 vCPU-minutes."]}}